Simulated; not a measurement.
{"formula": "LaIr3Pd2", "space_group": "P6/mmm", "property": "plasma frequency and Fermi velocity", "method": {"name": "r²SCAN", "program": "The DFT code and BoltzTraP2 26.3.1", "known_error": "In our tests on 28 metals, its plasma frequencies missed the measured ones by 13% in the median and were mostly too high, most of all in the magnets Fe and FeSn, at 1.7 and 2.6 times the measured."}, "notes": ["BoltzTraP2 interpolated the bands from 1024 irreducible k-points. The sums over the Fermi surface are at 300 K, without spin–orbit coupling. The plasma frequency is Drude's, unscreened. All electrons are taken to have one mean free path λ, which isn't calculated. Correlations that make electrons heavier are left out."], "structure": {"cell": {"a": 5.308, "c": 4.388}, "sites": [["La", "1a", 0, 0, 0], ["Ir", "3g", 0.5, 0, 0.5], ["Pd", "2c", "1/3", "2/3", 0]], "relaxed_in": "r²SCAN", "starting_structure": "a calculated one from the Alexandria database"}, "values": {"plasma_frequency_eV": 4.91, "rms_fermi_velocity_1e5_m_per_s": 4.57, "resistivity_times_mean_free_path_1e-16_ohm_m2": 10.2, "lowest_plasma_frequency_eV": 4.25, "highest_plasma_frequency_eV": 5.21, "resistivity_times_mean_free_path_along_best_axis_1e-16_ohm_m2": 9.47, "resistivity_times_mean_free_path_along_worst_axis_1e-16_ohm_m2": 12.1}, "ground_state": {"method": "r²SCAN", "program": "dft", "energy_above_hull_meV_per_atom": 56, "magnetic_order": "none"}, "notes_on_the_results": {"notes": ["The plasma frequency is 5.21 eV in the ab plane and 4.25 along c, with a root mean square of 4.91. On their own k-mesh, these sums have 0.79 states per eV and atom at the Fermi level.", "The resistivity times λ is 9.47 × 10⁻¹⁶ Ω m² in the ab plane and 12.1 along c, with a harmonic mean of 10.2."]}, "run_times": {"this_property": ["r²SCAN single point with band energies, 5 runs (6 atoms, 576 k-points): from 12 s (bands at 72 k-points) to 36 s (bands at 320 k-points) on 4 vCPUs, summing to 1.9 min.", "r²SCAN single point with band energies, 2 runs (6 atoms, 576 k-points): 6 s (bands at 363 k-points) and 9 s (bands at 1,024 k-points) on 16 vCPUs (AMD EPYC).", "BoltzTraP2, band interpolation and Boltzmann transport, 4 runs (6 atoms, 7 bands): from 7 s (72 irreducible k-points) to 20 s (1,024 irreducible k-points) on 4 vCPUs (AMD EPYC), summing to 48 s.", "Together these used 15 vCPU-minutes."]}}